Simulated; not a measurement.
{"formula": "CaIn7", "space_group": "Fm-3m", "property": "plasma frequency and Fermi velocity", "method": {"name": "r²SCAN", "program": "The DFT code and BoltzTraP2 26.3.1", "known_error": "In our tests on 28 metals, its plasma frequencies missed the measured ones by 13% in the median and were mostly too high, most of all in the magnets Fe and FeSn, at 1.7 and 2.6 times the measured."}, "notes": ["BoltzTraP2 interpolated the bands from 4495 irreducible k-points. The sums over the Fermi surface are at 300 K, without spin–orbit coupling. The plasma frequency is Drude's, unscreened. All electrons are taken to have one mean free path λ, which isn't calculated. Correlations that make electrons heavier are left out."], "values": {"plasma_frequency_eV": 7.54, "rms_fermi_velocity_1e5_m_per_s": 10.6, "resistivity_times_mean_free_path_1e-16_ohm_m2": 9.73}, "structure": {"cell": {"a": 9.424}, "sites": [["Ca", "4a", 0, 0, 0], ["In", "4b", 0.5, 0.5, 0.5], ["In", "24d", 0, 0.25, 0.25]], "relaxed_in": "r²SCAN", "starting_structure": "a calculated one from the Alexandria database"}, "ground_state": {"method": "r²SCAN", "program": "dft", "energy_above_hull_meV_per_atom": 43, "magnetic_order": "none"}, "notes_on_the_results": {"notes": ["On their own k-mesh, these sums have 0.50 states per eV and atom at the Fermi level."]}, "run_times": {"this_property": ["r²SCAN single point with band energies, 3 runs (8 atoms, 6×6×6 k-mesh): from 8 s (bands at 20 k-points) to 17 s (bands at 104 k-points) on 4 vCPUs (AMD EPYC), summing to 36 s.", "r²SCAN single point with band energies, 11 runs (8 atoms, 6×6×6 k-mesh): from 8 s (bands at 249 k-points) to 40 s (bands at 2,247 k-points) on 16 vCPUs (AMD EPYC), summing to 3.6 min.", "BoltzTraP2, band interpolation and Boltzmann transport, 6 runs (8 atoms): from 12 s (5 bands, 20 irreducible k-points) to 48 s (6 bands, 1,661 irreducible k-points) on 4 vCPUs (AMD EPYC), summing to 2.1 min.", "BoltzTraP2, band interpolation and Boltzmann transport (8 atoms, 6 bands, 4,495 irreducible k-points): 3.8 min on 32 vCPUs (AMD EPYC).", "Together these used 3.1 vCPU-hours."]}}